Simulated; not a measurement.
{"formula": "Rb2Na4P6O18·6H2O", "space_group": "P-1", "property": "band gap under pressure", "method": {"name": "r²SCAN, from cells of slightly less and more volume with the shape and atoms relaxed, at 0 K", "program": "dft", "known_error": "In our tests of r²SCAN on nine mostly stiff crystals without moments, the gap's dE/d ln V was on average 1.0 eV from the measured one and its dE/dP 7 meV per GPa, though a soft crystal's error per GPa can be many times that."}, "notes": ["The remaining notes are on the crystal's structure and ground state.", "The gap in r²SCAN is typically 20 to 30% too narrow, by our tests."], "values": {"gap_slope_with_pressure_meV_per_GPa": 122, "gap_slope_with_log_volume_eV": -3.17, "least_direct_gap_slope_with_log_volume_eV": -3.2, "hydrostatic_bulk_modulus_GPa": 25.9}, "structure": {"cell": {"a": 7.542, "b": 8.612, "c": 9.719, "alpha": 66.01, "beta": 85.41, "gamma": 78.2}, "sites": [["Rb", "2i", 0.2523, 0.1475, 0.3828], ["Na", "2i", 0.1451, 0.471, 0.8582], ["Na", "2i", 0.4668, 0.2266, 0.7102], ["H", "2i", 0.1122, 0.3798, 0.6033], ["H", "2i", 0.1699, 0.5594, 0.5364], ["H", "2i", 0.2907, 0.0998, 0.0319], ["H", "2i", 0.3273, 0.7449, 0.5848], ["H", "2i", 0.4387, 0.2085, -0.0049], ["H", "2i", 0.5003, 0.3908, 0.3869], ["P", "2i", 0.0767, 0.8619, 0.2397], ["P", "2i", 0.2432, 0.8725, 0.7989], ["P", "2i", 0.2596, 0.6145, 0.1172], ["O", "2i", 0.022, 0.7701, 0.3993], ["O", "2i", 0.0853, 0.7344, 0.1543], ["O", "2i", 0.09, 0.9952, 0.8535], ["O", "2i", 0.1565, 0.7735, 0.7368], ["O", "2i", 0.1839, 0.4813, 0.0926], ["O", "2i", 0.1943, 0.4458, 0.6189], ["O", "2i", 0.2427, 0.9389, 0.2088], ["O", "2i", 0.334, 0.7456, 0.9614], ["O", "2i", 0.3363, 0.1945, 0.9503], ["O", "2i", 0.3821, 0.972, 0.7096], ["O", "2i", 0.406, 0.5659, 0.2289], ["O", "2i", 0.4381, 0.7162, 0.5347]], "relaxed_in": "r²SCAN", "starting_structure": "a calculated one from the Materials Project"}, "ground_state": {"method": "r²SCAN", "program": "dft", "energy_above_hull_meV_per_atom": 34, "band_gap_eV": 5.9, "magnetic_order": "none"}, "notes_on_the_results": {"notes": ["With 2% less and more volume (steps of 0.02 in ln V), and the shape and atoms relaxed, the pressure changes by +0.55 and −0.49 GPa, which is a bulk modulus of 25.9 GPa. Each 1% of volume changes a by 0.32%, b by 0.46% and c by 0.28%, and the angles too.", "The r²SCAN gap changes by +63 meV when squeezed and by −64 meV when stretched, so dE/d ln V is −3.17 eV and dE/dP is 122.2 meV per GPa.", "The least direct gap changes by +63 meV when squeezed and by −65 meV when stretched, so its dE/d ln V is −3.20 eV and its dE/dP is 123.4 meV per GPa."]}, "run_times": {"this_property": ["r²SCAN relaxation in a fixed cell, 9 runs (48 atoms, 80 k-points): from 71 s (5 steps) to 2.3 min (9 steps) on 16 vCPUs (AMD EPYC), summing to 16 min.", "r²SCAN single point with band energies, 3 runs (48 atoms, 18 k-points, bands at 66 k-points): 26 to 31 s each on 16 vCPUs (AMD EPYC), summing to 84 s.", "Together these used 4.5 vCPU-hours."]}}